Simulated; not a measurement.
{"formula": "CaBi2MnO6", "space_group": "R3", "property": "piezoelectric response", "method": {"name": "r²SCAN+U (U = 1.7 eV on Mn), from the Berry phases and stresses of strained cells, the Born charges and the vibrations at Γ, at 0 K, with those charges from Berry phases, and with the electronic permittivity in HSE06, in its magnetic order and averaged over that order's domains", "program": "dft", "known_error": "In our tests of r²SCAN on three crystals like wurtzite, d₃₃ was 2 to 20% from the measured one, and a soft crystal's coefficients, or those whose electrons' and atoms' parts largely cancel, can be much further off; none of those tests was on a magnet."}, "notes": ["Perturbation theory here doesn't take r²SCAN with spin, so the electronic permittivity, on which k² and g rest in part, is HSE06's. In our tests HSE06's electronic permittivity was 5% below the measured one in MnO, and 7 to 25% below PBEsol+U's in four oxides.", "The coefficients are the independent ones of one structural domain, in Voigt's notation, with x along a and y in the plane of a and b. e is for a held strain, and d for a free crystal. Both change sign in the inverted crystal.", "The values leave out spin–orbit coupling.", "The remaining notes are on the crystal's structure and ground state.", "In our tests on oxides, the gap in r²SCAN with a U missed measured ones by 0.5 eV on average, and was about as often too wide as too narrow.", "With spin–orbit coupling a gap in r²SCAN+U is usually too narrow, so it needn't be nearer the real one than the gap without.", "r²SCAN+U can choose the wrong magnetic order, or give one to a crystal that really has none."], "caution": "Some of these results are doubtful; see the notes after them.", "structure": {"cell": {"a": 5.716, "c": 14.227}, "sites": [["Ca", "3a", 0, 0, 0], ["Bi", "3a", 0, 0, 0.2208], ["Bi", "3a", 0, 0, 0.7238], ["Mn", "3a", 0, 0, 0.5131], ["O", "9b", 0.0482, 0.77, 0.5992], ["O", "9b", 0.0914, 0.3421, 0.1113]], "relaxed_in": "r²SCAN+U (U = 1.7 eV on Mn)", "starting_structure": "a calculated one from the Alexandria database"}, "values": {"largest_longitudinal_e_C_per_m2": 4.49, "largest_longitudinal_d_pC_per_N": null, "largest_shear_d_pC_per_N": null, "size_of_hydrostatic_d_pC_per_N": 22.9, "largest_longitudinal_g_mV_m_per_N": 123, "largest_thickness_coupling_k2_percent": 29.4, "largest_shear_thickness_coupling_k2_percent": 66.5, "largest_clamped_film_e31f_C_per_m2": null, "largest_harvesting_figure_GPa": null, "e_C_per_m2": {"e11": -1.97, "e14": -1.68, "e15": -2.28, "e22": -1.73, "e31": -2.17, "e33": -2.17}, "d_pC_per_N": null, "elastic_constants_GPa": {"C11": 171, "C12": 129, "C13": 55.5, "C33": 122, "C44": 37.2, "C14": -12.7, "C15": -19.5}}, "ground_state": {"method": "r²SCAN+U", "program": "dft", "energy_above_hull_meV_per_atom": 68, "magnetic_order": "antiferromagnetic"}, "notes_on_the_results": {"notes": ["Strain coefficients, for a free crystal, as calculated but too unsure to count: d₁₁ = −272, d₁₄ = −371, d₁₅ = −255, d₂₂ = −133, d₃₁ = −4.7 and d₃₃ = −13.5 pC/N.", "The longitudinal e is largest in size along (x, y, z) = (−0.61, −0.61, 0.50), at −4.49 C/m². Of that, −0.02 comes from the electrons with the atoms held, and −4.47 from the atoms' shifts.", "A plate's most nearly longitudinal thickness vibration has a coupling k² of up to 29.4%, with the plate's normal along (x, y, z) = (−0.31, 0.69, 0.65). Along it, the static permittivity with the cell held is 35.9, and the stiffness against stretching is 125 GPa. A shear thickness vibration's k² is up to 66.5%, with the normal along (x, y, z) = (0.04, 0.98, 0.18). Its motion is along (x, y, z) = (0.91, 0.12, −0.39), with an e of 2.72 C/m² in size and a stiffness at zero field of 9.7 GPa. The static permittivity along that normal is 43.2.", "A clamped film's transverse coefficient e₃₁,f is too unsure to count as a result, since a small error in the forces would change it by more than a quarter.", "The strain coefficients d are too unsure to count one by one, since together they would change by more than a quarter with C₁₁, C₂₂, … C₆₆ each 1 GPa stiffer and the vibrations stiffer by their likely error. Most of that change comes from the vibrations, the lowest of which is at 73 cm⁻¹. So stiffened, the largest longitudinal d would be 205 pC/N and the largest shear coefficient would be 422 pC/N. A plate's largest voltage coefficient g is less sensitive, and is 123 mV m/N in size, with the field along (x, y, z) = (−0.30, 0.77, 0.56). The hydrostatic coefficient, which is the polarisation that an equal pressure on all sides gives, is less sensitive, and is 22.9 pC/N in size. For a field along the polar axis, in whichever sense gives the larger result, the least of the three principal strain coefficients is 4.4 pC/N, so the crystal swells in every direction.", "Those oversensitive figures came out as follows: e₃₁,f 8.51 C/m², e₃₁,f²/ε 77.5 GPa, the largest longitudinal d 336.1 pC/N and the largest shear coefficient 695.4 pC/N.", "For comparison, the crystal was relaxed again and calculated wholly in PBEsol, with a U of 3.9 eV on Mn. Its volume there is 1.2% smaller. Its gap on the k-mesh is then 1.54 eV. That gives a largest longitudinal e of 3.34 C/m² and d of 50.7 pC/N. That relaxation, and any run in PBEsol with phonons or Berry phases, count in this record's times, but not in its values."]}, "run_times": {"this_property": ["r²SCAN+U finite-difference Γ-point phonons with their ground state (20 atoms, 60 k-points, spin-polarised): 35 min on 16 vCPUs (Intel Xeon).", "r²SCAN+U single point with Berry-phase polarisation, 74 runs (20 atoms, spin-polarised): from 21 s to 80 s (both of those: 100 k-points) on 16 vCPUs, summing to 55 min.", "HSE06 single point (20 atoms, 18 k-points, spin-polarised): 70 s on 16 vCPUs (Intel Xeon).", "HSE06 DFPT permittivity and Born charges with their ground state (20 atoms, 18 k-points, further k-points of its own for the field's response, spin-polarised): 10 min on 32 vCPUs (Intel Xeon).", "PBEsol+U single point (20 atoms, 36 k-points, spin-polarised): 32 s on 4 vCPUs (AMD EPYC).", "PBEsol+U single point (20 atoms, 150 k-points, spin-polarised): 29 s on 16 vCPUs (AMD EPYC).", "PBEsol+U relaxation (20 atoms, 36 k-points, spin-polarised, 6 steps): 21 s on 16 vCPUs (AMD EPYC).", "PBEsol+U single point with band energies, 3 runs (20 atoms, 150 k-points, spin-polarised): from 24 s (bands at 15 k-points) to 60 s (bands at 132 k-points) on 16 vCPUs (AMD EPYC), summing to 1.9 min.", "PBEsol+U DFPT Γ-point phonons, permittivity and Born charges with their ground state (20 atoms, 60 k-points, further k-points of its own for the field's response, spin-polarised): 5.0 min on 16 vCPUs (Intel Xeon).", "PBEsol+U single point with Berry-phase polarisation, 13 runs (20 atoms, 144 k-points, spin-polarised): 22 to 44 s each on 16 vCPUs (Intel Xeon), summing to 6.8 min.", "Together these used 34 vCPU-hours."]}}